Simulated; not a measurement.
{"formula": "Ba3In2P4", "space_group": "Pnnm", "property": "lattice thermal conductivity", "of": {"temperature_K": 600}, "method": {"name": "the phonons' Boltzmann equation with three-phonon, four-phonon and isotope scattering, and wave-like tunnelling between branches, on forces from r²SCAN+rVV10", "program": "The DFT code, phono3py 4.13 and FourPhonon 1.3, with our own scripts for the force constants", "known_error": "In our test of r²SCAN near 300 K on 44 crystals that are bonded in three dimensions, it lay typically 13% above single crystals' measured values and 50% above polycrystals', and one in ten was off by a factor of 2."}, "notes": ["The crystal is taken as perfectly ordered, and any mixing of its elements on one kind of site, as in a solid solution, would usually lower the conductivity, and greatly if their masses differ widely.", "The conductivity is a mean over directions, for the perfect lattice as it is at 0 K, whether or not that survives to this temperature.", "The force constants were fitted to the forces in 78 randomly displaced supercells, with Born charges found by perturbation theory with r²SCAN.", "The strongest bonds set the cubic forces' share, which says little of a loosely held atom.", "The carriers' medians are weighted by the heat that each mode carries, and that of the free path needn't be the product of the other two. These medians follow whichever modes still carry the heat, so more scattering can raise them.", "Branches are counted from the lowest at each wavevector.", "The phonons' mesh has 405 wavevectors, and a listed mode's share of the heat is that of all its equivalent wavevectors together. The modes nearest Γ also stand for the longer waves that the mesh misses, so their shares, and those of the lowest frequencies, depend on the mesh.", "Tunnelling between branches is in the conductivity, and is left out of the shares of the heat and of the medians.", "An element's sites are numbered in the order in which the structure lists them.", "Wavevectors q are in the reciprocal axes of the conventional cell."], "caution": "The crystal's structure or ground state is in some doubt; see the notes after the results.", "values": {"conductivity_W_per_m_K": 1.5, "conductivity_by_axis_W_per_m_K": {"a": 1.1, "b": 1.2, "c": 2.2}, "isotopically_pure_conductivity_W_per_m_K": 1.5, "conductivity_in_100_nm_grains_W_per_m_K": 1.1, "conductivity_by_axis_within_one_100_nm_grain_W_per_m_K": {"a": 0.83, "b": 0.91, "c": 1.6}, "frequency_below_which_heat_is_carried_in_100_nm_grains_cm-1": {"50%": 43, "90%": 100}, "percent_of_heat_by_the_lowest_three_branches_in_100_nm_grains": 45, "lattice_thermal_diffusivity_mm2_per_s": 1.1, "isochoric_heat_capacity_MJ_per_m3_K": 1.35, "heat_carriers": {"median_free_path_nm": 22, "median_speed_km_per_s": 2.0, "median_lifetime_ps": 10, "percent_of_heat_capacity_that_carries_half_the_heat": 0.83}, "frequency_below_which_heat_is_carried_cm-1": {"50%": 38, "90%": 90}, "percent_of_heat_by_frequency_cm-1": {"0 to 20": 17, "20 to 40": 36, "40 to 60": 21, "60 to 80": 12, "80 to 100": 6, "100 to 120": 3, "over 120": 4}, "percent_of_heat_by_branch": {"1": 18, "2": 19, "3": 17, "4": 10, "5": 8, "6": 2, "7 to 54": 25}, "modes_that_carry_the_most_heat": [{"branch": 3, "at": "q = (0, 0, 1/15)", "equivalent_wavevectors": 2, "frequency_cm-1": 22, "speed_km_per_s": 4.3, "lifetime_ps": 57, "percent_of_heat": 4.8}, {"branch": 3, "at": "q = (1/9, 0, 1/15)", "equivalent_wavevectors": 4, "frequency_cm-1": 29, "speed_km_per_s": 4.1, "lifetime_ps": 20, "percent_of_heat": 2.8}, {"branch": 2, "at": "q = (1/9, 1/3, 1/15)", "equivalent_wavevectors": 8, "frequency_cm-1": 23, "speed_km_per_s": 2.2, "lifetime_ps": 29, "percent_of_heat": 2.4}, {"branch": 2, "at": "q = (1/9, 0, 0)", "equivalent_wavevectors": 2, "frequency_cm-1": 13, "speed_km_per_s": 2.5, "lifetime_ps": 82, "percent_of_heat": 2.4}, {"branch": 1, "at": "q = (0, 0, 1/15)", "equivalent_wavevectors": 2, "frequency_cm-1": 13, "speed_km_per_s": 2.5, "lifetime_ps": 72, "percent_of_heat": 2.1}, {"branch": 4, "at": "q = (1/9, 1/3, 0)", "equivalent_wavevectors": 4, "frequency_cm-1": 33, "speed_km_per_s": 3.5, "lifetime_ps": 18, "percent_of_heat": 2.1}, {"branch": 3, "at": "q = (1/9, 0, 0)", "equivalent_wavevectors": 2, "frequency_cm-1": 16, "speed_km_per_s": 3.0, "lifetime_ps": 50, "percent_of_heat": 2.1}, {"branch": 5, "at": "q = (1/9, 1/3, 1/15)", "equivalent_wavevectors": 8, "frequency_cm-1": 42, "speed_km_per_s": 3.7, "lifetime_ps": 8.5, "percent_of_heat": 2.0}], "heat_capacity_weighted_anharmonic_linewidth_percent_of_frequency": 3.3, "cubic_forces_at_classical_thermal_displacements_percent_of_harmonic": 28, "four_phonon_percent_of_heat_carrying_phonons_scattering": 9, "tunnelling_percent_of_conductivity": 10}, "structure": {"cell": {"a": 7.395, "b": 16.759, "c": 4.386}, "sites": [["Ba", "2a", 0, 0, 0], ["Ba", "4g", 0.3101, 0.2028, 0], ["In", "4g", 0.1268, 0.4179, 0], ["P", "4g", 0.2221, 0.5664, 0], ["P", "4g", 0.2604, 0.8399, 0]], "relaxed_in": "r²SCAN+rVV10", "starting_structure": "a guess, made by putting other elements into another crystal's structure, and relaxing or resizing it with learned potentials"}, "ground_state": {"method": "r²SCAN+rVV10", "program": "dft", "energy_above_hull_meV_per_atom": 11, "magnetic_order": "none"}, "notes_on_the_results": {"notes": ["The conductivity would be 10% higher without four-phonon scattering, and 2% lower in the relaxation-time approximation.", "Our own correction for the longest sound waves, which phono3py's mesh samples poorly, gives 12% of the conductivity.", "The grains' walls are taken to scatter every phonon. The conductivity in grains includes 0.15 W/(m K) of tunnelling, which was calculated again with the walls' scattering added to the modes' widths. The values by axis within one grain include tunnelling.", "Tunnelling isn't calculated again for the mean values without four-phonon scattering and with one isotope of each element, but is held at 0.15 W/(m K).", "By the fitted force constants, the lowest optical mode at Γ is 36 cm⁻¹, moving the atoms mostly along a, with 43% of its kinetic energy on In, 39% on Ba (30% on Ba1) and 18% on P (11% on P1); and the lowest mode of the waves that double the cell, at q = (0, 1/2, 0), is 21 cm⁻¹, moving the atoms mostly along a, with 53% of its kinetic energy on Ba (33% on Ba2 and 20% on Ba1), 31% on In and 16% on P. Under 40 cm⁻¹ the fit can be off by tens of cm⁻¹, and can hide a weak instability. A mode can be low because its atoms are heavy, so these shares needn't show which atom is held most loosely.", "A separate calculation of its harmonic spectrum, by frozen waves, found no imaginary mode at its own wavevectors.", "The remaining notes are on the crystal's structure and ground state.", "The crystal lies 11 meV per atom above another structure of this formula, one from the Materials Project in space group C2/c.", "At its size, the gap in r²SCAN+rVV10 is typically 20 to 40% too narrow, by our tests, and can be under half the real one."]}, "run_times": {"this_property": ["Drawing of randomly displaced supercells: 1 s on 4 vCPUs (AMD EPYC).", "r²SCAN+rVV10 single point, 82 runs: from 5 s (54 atoms, 4 k-points) to 73 s (90 atoms, 6 k-points) on 16 vCPUs, summing to 29 min.", "r²SCAN DFPT permittivity and Born charges with their ground state (18 atoms, 80 k-points, further k-points of its own for the field's response): 65 s on 16 vCPUs (AMD EPYC).", "phono3py and FourPhonon, phonon Boltzmann transport with three-phonon scattering and randomly sampled four-phonon processes, after a fit of force constants to given forces (18 atoms, 405 three-phonon q-points): 3.2 min on 16 vCPUs (AMD EPYC).", "Together these used 8.8 vCPU-hours."]}}